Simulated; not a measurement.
{"formula": "HoCoGa", "space_group": "Pnma", "property": "magnetic ground state among collinear orders", "method": {"name": "r²SCAN", "program": "our DFT code", "known_error": "On metals of V to Ni other than oxides and halides in our tests, it told rightly whether a magnet has a net moment or is an antiferromagnet in 82 of 96, made strong magnets' net moments 14% too large on average, and gave moments to 13 of 22 that have no magnetic order. Its competing phases and elements may have used one too. Put on one zero, their energies agreed within 0.13 meV per atom in nine of ten, but about one magnetic run in fifty ended in another state."}, "notes": ["The moments are spins alone, and a site's is that within a sphere whose radius is about 0.4 of its atom's shortest bond.", "Ho is calculated as trivalent, with its 4f electrons held in the core, so their moment and levels are left out. Its PAW file is pslibrary's, regenerated with an added f projector that was set by agreement with VASP.", "r²SCAN puts the magnetic metals Cr, Fe and Co too low in energy beside many of their compounds, so one that has been made can seem unstable, most of all where that element is among its competing phases.", "r²SCAN can give a metal moments that are too large, or that the real one lacks, and can choose the wrong order."], "caution": "Some of these results are doubtful; see the notes after them.", "structure": {"cell": {"a": 7.143, "b": 4.395, "c": 6.767}, "sites": [["Ho", "4c", 0.0219, 0.25, 0.195], ["Co", "4c", 0.3461, 0.25, 0.9304], ["Ga", "4c", 0.1945, 0.25, 0.6055]], "relaxed_in": "r²SCAN", "starting_structure": "a calculated one from the Materials Project"}, "values": {"magnetic_order_without_4f_moments": "antiferromagnetic", "kind_of_order_is_decided_in_this_method": true, "net_moment_without_4f_moments_μB_per_formula_unit": 0.0, "site_moments_without_4f_moments_μB": {"Co": [1.4, -1.4]}, "list_of_orders": [{"order": "the ground state's order (spins opposed in none of the Co–Co pairs at 3.25 Å, all at 4.26 Å and all at 4.33 Å)", "energy_meV_per_magnetic_atom": -102}, {"order": "spins opposed in half of the Co–Co pairs at 3.25 Å, half at 4.26 Å and all at 4.33 Å", "energy_meV_per_magnetic_atom": -79}, {"order": "spins opposed in half of the Co–Co pairs at 3.25 Å, half at 4.26 Å and none at 4.33 Å", "energy_meV_per_magnetic_atom": -66}, {"order": "spins opposed in all of the Co–Co pairs at 3.25 Å, all at 4.26 Å and none at 4.33 Å", "energy_meV_per_magnetic_atom": -28}, {"order": "parallel spins", "energy_meV_per_magnetic_atom": 0}]}, "ground_state": {"method": "r²SCAN", "program": "our DFT code", "energy_above_hull_meV_per_atom": 19}, "notes_on_the_results": {"notes": ["By their coarse meshes of k-points, the list's energies can be several meV off.", "Learned potentials relaxed some other structures of this formula and put them higher, and DFT didn't calculate them, so one may still be lower.", "Spins are parallel out to 3.25 Å, and opposed in all of the Co–Co pairs at 4.26 Å and in all at 4.33 Å. The spins form (100) layers 1.4 to 2.2 Å apart, two up and two down.", "This is the lowest state found from 21 collinear starts. The list's distances and energies, per Co, are from rougher runs with fewer k-points, on one structure close to the final one. With the two compared states relaxed and with the full k-points, this state lies 94 meV per Co below the state without moments. The list leaves out further states, from −16.1 up."]}}